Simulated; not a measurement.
{"series": "the step the O vacancy + H₂ → 2 H on its cations, at the O vacancy of amorphous SiO₂ in a stack of SiO₂ on the polar faces of GaN, by its depth at interface 1, the Ga face, (0001), of GaN under SiO₂", "what_changes": "its depth, and with it the local bonds and strain, which differ from site to site", "about": "These values are gathered from the members' own records, and the series may have further members that aren't given here. A pair of members is compared in the methods that have both. The methods disagree on it if two put it in opposite orders, each by more than any stated margin, and it's otherwise too close to tell if one is within that margin. Signs are counted likewise. A percentage is null where the mean size is within the margin. Agreement between methods doesn't show that they're right.", "quantities": [{"quantity": "the barrier from the start, in eV", "methods_and_checks": ["Plane-wave PAW DFT, with waves that fade out about a cutoff of 510 eV and end at 561, the one k-point (¼, ¼, ¼) and 0.01 eV of Gaussian smearing. A learned potential proposed each route, and r²SCAN and HSE06 each relaxed its ends and its elastic band, unless a member's note says otherwise. The other hybrids are single points on HSE06's path, and the other functionals on r²SCAN's. Each member has its own lowest route, so the partner atoms can differ, as well as what the series changes. A route has a start and an end. Each is this route's own local minimum, with the reactants or the products side by side, and their lowest form can lie well under it. A site alone was relaxed once from the clean stack's structure, with no search for lower forms. Against 10 measured activation energies of H₂'s reaction with dangling bonds and of the H's loss, with zero-point terms, HSE06 was 0.35 eV off on average (16% of their size). That missed our marks, but beat predicting no change between like cases. The others' mean misses were: HISS 0.36 eV (17%), r²SCAN 0.39 eV (18%). At the Si and Ge of a channel, its barriers counted from H₂ in the gas were on average 0.33 eV too low (21%), and its energies to free an H atom 0.48 eV too high (18%). Some of the measured barriers count from H₂ dissolved in the oxide, which could move that first error by 0.1 eV (6%) either way. Those are all in Si, SiGe, SiC or SiO₂, and no other material's, passivant's or step's energy was checked."], "members": [{"member": "at a depth of 0.7 Å (O153, which was bonded to two Ga and one Si)", "HSE06": 0.39, "HISS": 0.47, "r²SCAN": 0.34, "r²SCAN+rVV10": 0.34, "RPBE": 0.34}, {"member": "at a depth of 1.2 Å (O241, which was bonded to one Ga and one Si)", "note": "In r²SCAN the path passes a well of at least 0.26 eV, so it is more than one step, and only one of its tops was climbed.", "HSE06": 1.57, "HISS": 1.55, "r²SCAN": 1.6, "r²SCAN+rVV10": 1.62, "RPBE": 1.76}], "agreement": {"margin": 0.05, "all methods": {"on_each_member's_sign": {"agree": 2, "disagree": 0}, "on_each_pair's_order": {"agree": 1, "disagree": 0}}, "HISS against HSE06": {"on_each_member's_sign": {"agree": 2, "disagree": 0}, "on_each_pair's_order": {"agree": 1, "disagree": 0}, "mean_difference": 0.03, "mean_absolute_difference_as_percent_of_the_mean_size": 5.1, "mean_absolute_difference_in_changes_between_members_as_percent_of_their_mean_size": 8.5}, "r²SCAN against HSE06": {"on_each_member's_sign": {"agree": 2, "disagree": 0}, "on_each_pair's_order": {"agree": 1, "disagree": 0}, "mean_difference": -0.01, "mean_absolute_difference_as_percent_of_the_mean_size": 4.1, "mean_absolute_difference_in_changes_between_members_as_percent_of_their_mean_size": 6.8}, "r²SCAN+rVV10 against HSE06": {"on_each_member's_sign": {"agree": 2, "disagree": 0}, "on_each_pair's_order": {"agree": 1, "disagree": 0}, "mean_difference": 0.0, "mean_absolute_difference_as_percent_of_the_mean_size": 5.1, "mean_absolute_difference_in_changes_between_members_as_percent_of_their_mean_size": 8.5}, "RPBE against HSE06": {"on_each_member's_sign": {"agree": 2, "disagree": 0}, "on_each_pair's_order": {"agree": 1, "disagree": 0}, "mean_difference": 0.07, "mean_absolute_difference_as_percent_of_the_mean_size": 12.2, "mean_absolute_difference_in_changes_between_members_as_percent_of_their_mean_size": 20.3}}}, {"quantity": "the reverse barrier, in eV", "methods_and_checks": ["Plane-wave PAW DFT, with waves that fade out about a cutoff of 510 eV and end at 561, the one k-point (¼, ¼, ¼) and 0.01 eV of Gaussian smearing. A learned potential proposed each route, and r²SCAN and HSE06 each relaxed its ends and its elastic band, unless a member's note says otherwise. The other hybrids are single points on HSE06's path, and the other functionals on r²SCAN's. Each member has its own lowest route, so the partner atoms can differ, as well as what the series changes. A route has a start and an end. Each is this route's own local minimum, with the reactants or the products side by side, and their lowest form can lie well under it. A site alone was relaxed once from the clean stack's structure, with no search for lower forms. Against 10 measured activation energies of H₂'s reaction with dangling bonds and of the H's loss, with zero-point terms, HSE06 was 0.35 eV off on average (16% of their size). That missed our marks, but beat predicting no change between like cases. The others' mean misses were: HISS 0.36 eV (17%), r²SCAN 0.39 eV (18%). At the Si and Ge of a channel, its barriers counted from H₂ in the gas were on average 0.33 eV too low (21%), and its energies to free an H atom 0.48 eV too high (18%). Some of the measured barriers count from H₂ dissolved in the oxide, which could move that first error by 0.1 eV (6%) either way. Those are all in Si, SiGe, SiC or SiO₂, and no other material's, passivant's or step's energy was checked."], "members": [{"member": "at a depth of 0.7 Å (O153, which was bonded to two Ga and one Si)", "HSE06": 1.71, "HISS": 1.94, "r²SCAN": 1.68, "r²SCAN+rVV10": 1.66, "RPBE": 1.46}, {"member": "at a depth of 1.2 Å (O241, which was bonded to one Ga and one Si)", "note": "In r²SCAN the path passes a well of at least 0.26 eV, so it is more than one step, and only one of its tops was climbed.", "HSE06": 2.53, "HISS": 2.83, "r²SCAN": 2.48, "r²SCAN+rVV10": 2.46, "RPBE": 2.12}], "agreement": {"margin": 0.05, "all methods": {"on_each_member's_sign": {"agree": 2, "disagree": 0}, "on_each_pair's_order": {"agree": 1, "disagree": 0}}, "HISS against HSE06": {"on_each_member's_sign": {"agree": 2, "disagree": 0}, "on_each_pair's_order": {"agree": 1, "disagree": 0}, "mean_difference": 0.265, "mean_absolute_difference_as_percent_of_the_mean_size": 12.5, "mean_absolute_difference_in_changes_between_members_as_percent_of_their_mean_size": 8.5}, "r²SCAN against HSE06": {"on_each_member's_sign": {"agree": 2, "disagree": 0}, "on_each_pair's_order": {"agree": 1, "disagree": 0}, "mean_difference": -0.04, "mean_absolute_difference_as_percent_of_the_mean_size": 1.9, "mean_absolute_difference_in_changes_between_members_as_percent_of_their_mean_size": 2.4}, "r²SCAN+rVV10 against HSE06": {"on_each_member's_sign": {"agree": 2, "disagree": 0}, "on_each_pair's_order": {"agree": 1, "disagree": 0}, "mean_difference": -0.06, "mean_absolute_difference_as_percent_of_the_mean_size": 2.8, "mean_absolute_difference_in_changes_between_members_as_percent_of_their_mean_size": 2.4}, "RPBE against HSE06": {"on_each_member's_sign": {"agree": 2, "disagree": 0}, "on_each_pair's_order": {"agree": 1, "disagree": 0}, "mean_difference": -0.33, "mean_absolute_difference_as_percent_of_the_mean_size": 15.6, "mean_absolute_difference_in_changes_between_members_as_percent_of_their_mean_size": 19.5}}}, {"quantity": "the reaction energy, in eV", "methods_and_checks": ["Plane-wave PAW DFT, with waves that fade out about a cutoff of 510 eV and end at 561, the one k-point (¼, ¼, ¼) and 0.01 eV of Gaussian smearing. A learned potential proposed each route, and r²SCAN and HSE06 each relaxed its ends and its elastic band, unless a member's note says otherwise. The other hybrids are single points on HSE06's path, and the other functionals on r²SCAN's. Each member has its own lowest route, so the partner atoms can differ, as well as what the series changes. A route has a start and an end. Each is this route's own local minimum, with the reactants or the products side by side, and their lowest form can lie well under it. A site alone was relaxed once from the clean stack's structure, with no search for lower forms. Against 10 measured activation energies of H₂'s reaction with dangling bonds and of the H's loss, with zero-point terms, HSE06 was 0.35 eV off on average (16% of their size). That missed our marks, but beat predicting no change between like cases. The others' mean misses were: HISS 0.36 eV (17%), r²SCAN 0.39 eV (18%). At the Si and Ge of a channel, its barriers counted from H₂ in the gas were on average 0.33 eV too low (21%), and its energies to free an H atom 0.48 eV too high (18%). Some of the measured barriers count from H₂ dissolved in the oxide, which could move that first error by 0.1 eV (6%) either way. Those are all in Si, SiGe, SiC or SiO₂, and no other material's, passivant's or step's energy was checked."], "members": [{"member": "at a depth of 0.7 Å (O153, which was bonded to two Ga and one Si)", "HSE06": -1.32, "HISS": -1.47, "r²SCAN": -1.34, "r²SCAN+rVV10": -1.32, "RPBE": -1.12}, {"member": "at a depth of 1.2 Å (O241, which was bonded to one Ga and one Si)", "note": "In r²SCAN the path passes a well of at least 0.26 eV, so it is more than one step, and only one of its tops was climbed.", "HSE06": -0.95, "HISS": -1.28, "r²SCAN": -0.88, "r²SCAN+rVV10": -0.84, "RPBE": -0.36}], "agreement": {"margin": 0.05, "all methods": {"on_each_member's_sign": {"agree": 2, "disagree": 0}, "on_each_pair's_order": {"agree": 1, "disagree": 0}}, "HISS against HSE06": {"on_each_member's_sign": {"agree": 2, "disagree": 0}, "on_each_pair's_order": {"agree": 1, "disagree": 0}, "mean_difference": -0.24, "mean_absolute_difference_as_percent_of_the_mean_size": 21.1, "mean_absolute_difference_in_changes_between_members_as_percent_of_their_mean_size": 48.6}, "r²SCAN against HSE06": {"on_each_member's_sign": {"agree": 2, "disagree": 0}, "on_each_pair's_order": {"agree": 1, "disagree": 0}, "mean_difference": 0.025, "mean_absolute_difference_as_percent_of_the_mean_size": 4.0, "mean_absolute_difference_in_changes_between_members_as_percent_of_their_mean_size": 24.3}, "r²SCAN+rVV10 against HSE06": {"on_each_member's_sign": {"agree": 2, "disagree": 0}, "on_each_pair's_order": {"agree": 1, "disagree": 0}, "mean_difference": 0.055, "mean_absolute_difference_as_percent_of_the_mean_size": 4.8, "mean_absolute_difference_in_changes_between_members_as_percent_of_their_mean_size": 29.7}, "RPBE against HSE06": {"on_each_member's_sign": {"agree": 2, "disagree": 0}, "on_each_pair's_order": {"agree": 1, "disagree": 0}, "mean_difference": 0.395, "mean_absolute_difference_as_percent_of_the_mean_size": 34.8, "mean_absolute_difference_in_changes_between_members_as_percent_of_their_mean_size": 105.4}}}, {"quantity": "the top's height over the separated reactants, with the site neutral, any molecule in the gas and any carrier at the band edge of GaN, in eV", "methods_and_checks": ["Plane-wave PAW DFT, with waves that fade out about a cutoff of 510 eV and end at 561, the one k-point (¼, ¼, ¼) and 0.01 eV of Gaussian smearing. A learned potential proposed each route, and r²SCAN and HSE06 each relaxed its ends and its elastic band, unless a member's note says otherwise. The other hybrids are single points on HSE06's path, and the other functionals on r²SCAN's. Each member has its own lowest route, so the partner atoms can differ, as well as what the series changes. A route has a start and an end. Each is this route's own local minimum, with the reactants or the products side by side, and their lowest form can lie well under it. A site alone was relaxed once from the clean stack's structure, with no search for lower forms. Against 10 measured activation energies of H₂'s reaction with dangling bonds and of the H's loss, with zero-point terms, HSE06 was 0.35 eV off on average (16% of their size). That missed our marks, but beat predicting no change between like cases. The others' mean misses were: HISS 0.36 eV (17%), r²SCAN 0.39 eV (18%). At the Si and Ge of a channel, its barriers counted from H₂ in the gas were on average 0.33 eV too low (21%), and its energies to free an H atom 0.48 eV too high (18%). Some of the measured barriers count from H₂ dissolved in the oxide, which could move that first error by 0.1 eV (6%) either way. Those are all in Si, SiGe, SiC or SiO₂, and no other material's, passivant's or step's energy was checked."], "members": [{"member": "at a depth of 0.7 Å (O153, which was bonded to two Ga and one Si)", "HSE06": 0.43, "HISS": 0.47, "r²SCAN": 0.31, "r²SCAN+rVV10": 0.21, "RPBE": 0.62}, {"member": "at a depth of 1.2 Å (O241, which was bonded to one Ga and one Si)", "note": "In r²SCAN the path passes a well of at least 0.26 eV, so it is more than one step, and only one of its tops was climbed.", "HSE06": 1.51, "HISS": 1.38, "r²SCAN": 1.46, "r²SCAN+rVV10": 1.39, "RPBE": 1.95}], "agreement": {"margin": 0.05, "all methods": {"on_each_member's_sign": {"agree": 2, "disagree": 0}, "on_each_pair's_order": {"agree": 1, "disagree": 0}}, "HISS against HSE06": {"on_each_member's_sign": {"agree": 2, "disagree": 0}, "on_each_pair's_order": {"agree": 1, "disagree": 0}, "mean_difference": -0.045, "mean_absolute_difference_as_percent_of_the_mean_size": 8.8, "mean_absolute_difference_in_changes_between_members_as_percent_of_their_mean_size": 15.7}, "r²SCAN against HSE06": {"on_each_member's_sign": {"agree": 2, "disagree": 0}, "on_each_pair's_order": {"agree": 1, "disagree": 0}, "mean_difference": -0.085, "mean_absolute_difference_as_percent_of_the_mean_size": 8.8, "mean_absolute_difference_in_changes_between_members_as_percent_of_their_mean_size": 6.5}, "r²SCAN+rVV10 against HSE06": {"on_each_member's_sign": {"agree": 2, "disagree": 0}, "on_each_pair's_order": {"agree": 1, "disagree": 0}, "mean_difference": -0.17, "mean_absolute_difference_as_percent_of_the_mean_size": 17.5, "mean_absolute_difference_in_changes_between_members_as_percent_of_their_mean_size": 9.3}, "RPBE against HSE06": {"on_each_member's_sign": {"agree": 2, "disagree": 0}, "on_each_pair's_order": {"agree": 1, "disagree": 0}, "mean_difference": 0.315, "mean_absolute_difference_as_percent_of_the_mean_size": 32.5, "mean_absolute_difference_in_changes_between_members_as_percent_of_their_mean_size": 23.1}}}]}